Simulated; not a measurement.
{"formula": "NaBaScSi2O7", "space_group": "P2_1/m", "property": "band gap", "method": {"name": "HSE06, without phonons or spin–orbit coupling, but for the values that name the coupling", "program": "dft"}, "values": {"band_gap_eV": 6.39, "gap_type": "direct", "valence_top_at": "Γ", "conduction_bottom_at": "Γ", "least_direct_gap_eV": 6.39, "band_gap_with_spin_orbit_eV": 6.39}, "structure": {"cell": {"a": 6.84, "b": 5.637, "c": 8.822, "beta": 109.45}, "sites": [["Na", "2e", 0.2285, 0.25, 0.0042], ["Ba", "2e", 0.206, 0.25, 0.5343], ["Sc", "2e", 0.8001, 0.25, 0.7335], ["Si", "2e", 0.5522, 0.25, 0.3193], ["Si", "2e", 0.8584, 0.25, 0.1562], ["O", "2e", 0.6129, 0.25, 0.1515], ["O", "2e", 0.763, 0.25, 0.4752], ["O", "2e", 0.8645, 0.25, 0.9757], ["O", "4f", 0.036, 0.5092, 0.7489], ["O", "4f", 0.4183, 0.0139, 0.3146]], "relaxed_in": "r²SCAN", "starting_structure": "a measured one from the Crystallography Open Database"}, "ground_state": {"method": "r²SCAN", "program": "dft", "energy_above_hull_meV_per_atom": 0, "band_gap_eV": 5.37, "magnetic_order": "none"}, "notes_on_the_results": {"notes": ["Spin–orbit coupling doesn't change the gap in r²SCAN on this structure, and so is taken not to change HSE06's."], "on_the_method": {"known_error": "In our tests on 19 crystals other than halides to which it gave over 6 eV, HSE06 missed the measured gap, mostly an edge of absorption, by 0.65 eV on average, and was usually too narrow."}}, "run_times": {"this_property": ["HSE06 single point with band energies (24 atoms, 18 k-points, bands at 7 k-points): 27 s on 16 vCPUs (AMD EPYC).", "r²SCAN+SOC single point with band energies (24 atoms, 36 k-points, with a search for the band edges over many further k-points): 22 s on 16 vCPUs (AMD EPYC).", "Together these used 13 vCPU-minutes.", "Of these, the runs added for a study of the band edges with spin–orbit coupling (methods run: r²SCAN+SOC) used 5.9 vCPU-minutes.", "A calculation may also rest on runs that weren't added for it."]}}